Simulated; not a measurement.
{"material": "amorphous SiO₂/largely crystalline HfO₂ with an oxide layer of Pr", "family": "dipole layers between amorphous silica and largely crystalline hafnia", "design": {"dopant": "Pr", "codopant": null, "share": 50}, "added_cations_1e14_per_cm2": {"Pr": 7.26}, "method": "Learned potentials made this structure. NEP89 quenched the two films, and PET-MAD relaxed them, and then, with every mass set to 25 u, melted the middle of the stack at 5000 K, held it at 3200 K for 4.5 ps, cooled it to 1400 K in 9 ps and then to 100 K, and relaxed it. r²SCAN in our DFT code at 500 eV (PAW, Γ point, dipole correction) then relaxed it for up to 12 steps, towards 0.12 eV/Å. Atoms tagged 0 stayed where the potentials put them, and those tagged 2 moved as one body. The undoped stacks' and crystalline oxides' values were calculated beforehand in our DFT code, with the same PAW files. A threshold shift is the vacuum step of a blank, which is the same stack with a layer of HfO₂, less this stack's. The learned potential is poor for open 4f shells, so it melted La in place of Pr, and only the DFT relaxation tells the two apart. There Pr is trivalent, with its 4f electrons held in the core, so their levels are left out of the gap.", "check_against_measurements": "This method missed its check: for six elements, differences between mean shifts were 0.32 V off, where 0.25 was allowed and predicting no change gives 0.44. That supports a large change's direction, and not its size. The other quantities are unchecked. No measured shift was compared for Pr.", "limits": "There is no silicon channel, gate metal or fixed charge, and the layer was put at the interface by hand. The potentials have no explicit long-range electrostatics. PET-MAD's energies favour large dipoles more than r²SCAN's do, so it probably exaggerates differences between layers. The slab's free faces can set its gap. The melt's height is fixed by an assumed volume for each oxide, which the added thickness mostly repeats.", "note": "This is one small glass. Its step scatters from glass to glass by 0.6 to 1.2 V, depending on the layer, so only the mean of many is a prediction. A state's shares are as our DFT code divides it among the atoms, and another division would give other shares.", "caution": "Some of these results are doubtful; see the notes after them.", "zero_of_the_shifts": "The blank only adds HfO₂ to HfO₂, which should shift nothing, yet its vacuum step lies 0.26 ± 0.05 V from that of the stack with no layer, for an unknown cause. So the zero of these shifts is unsure by about that much, and those from the blank were mostly more negative than the measured ones.", "threshold_shift_of_all_cells_V": {"mean": -0.682, "standard_error": 0.071, "cells": 128, "mean_from_the_stack_with_no_layer": -0.417}, "r2SCAN": {"vacuum_step_hafnia_less_silica_eV": -0.31, "slab_gap_eV": 4.413, "highest_filled_state_shares": {"O": 0.94, "Si": 0.0, "Hf": 0.05, "Pr": 0.01}, "lowest_empty_state_shares": {"O": 0.67, "Si": 0.18, "Hf": 0.02, "Pr": 0.12}, "threshold_shift_V": -1.531, "largest_force_left_eV_per_angstrom": 0.1, "dopants": {"Pr": {"effective_coordination_number": 5.21, "oxygen_bond_angstrom": 2.385, "share_of_its_oxygens_on_Si": 0.49, "share_of_its_oxygens_on_Hf": 0.63}}, "Si_O_Si_bridges": 41, "oxygens_on_one_Si": 14, "O_O_bonds": 0}, "structure_from_the_learned_potentials": {"cell_angstrom": [10.5, 10.5, 30.0], "elements": "O Si O Si O O Si Si O Si O Si O O O O Si O O O O Si Si O O O Si O O O O O Si O O O O Si O O O O Si O O Si Si Si O O O Si O O Si O O O O O O Si Si O O O O O Si Si Si Si O Hf O O Hf O O O Hf Hf O O O Hf O Hf O Hf O O Hf O O O O Hf O O O O O Hf Hf O O Hf Hf O O Hf Hf O Hf O O Hf O O O O O O O O Hf O Hf O Hf O O O O O O Hf O O O Hf Hf Hf Pr Pr Pr Pr O O O O Pr O Pr O O O Pr O O O O Pr", "tags": "00111000011111000101011110011001010101110110101111110011011000000000001111222222211212111121222212111111212122222222212111122221112212121111211111111111111111111111", "positions_angstrom": [[10.264, 2.8, 5.603], [2.263, 7.018, 7.148], [0.686, 2.009, 12.737], [9.628, 1.701, 13.283], [4.648, 8.904, 13.052], [3.798, 2.827, 8.393], [10.419, 5.594, 7.643], [8.931, 3.667, 6.112], [3.517, 6.931, 6.145], [4.119, 5.023, 13.849], [4.678, 3.551, 10.741], [3.805, 2.433, 9.972], [9.109, 2.877, 10.188], [4.364, 0.944, 10.185], [2.628, 7.058, 8.728], [5.298, 7.05, 7.969], [6.586, 6.3, 8.561], [2.005, 8.496, 13.447], [7.691, 7.498, 8.626], [8.952, 6.457, 10.891], [1.378, 5.684, 6.965], [3.132, 9.157, 12.511], [6.095, 9.537, 12.565], [6.858, 1.421, 10.173], [0.694, 0.095, 11.061], [4.754, 1.205, 6.451], [3.985, 2.627, 6.788], [6.126, 9.453, 10.902], [9.965, 3.15, 16.167], [5.816, 10.239, 8.422], [1.142, 0.468, 6.234], [7.373, 8.835, 13.253], [9.658, 3.0, 8.674], [2.654, 5.447, 18.832], [2.437, 2.69, 6.24], [8.988, 3.18, 13.57], [10.167, 6.987, 8.42], [4.957, 5.152, 10.996], [2.31, 2.328, 10.729], [8.762, 1.084, 12.007], [7.506, 3.908, 5.326], [3.135, 8.586, 10.955], [5.786, 0.207, 9.952], [3.308, 9.922, 7.544], [9.186, 0.557, 9.368], [5.055, 7.336, 6.381], [10.417, 10.077, 9.747], [9.057, 7.326, 9.578], [6.137, 5.692, 10.025], [4.097, 6.206, 14.977], [9.613, 8.758, 10.19], [1.7, 1.161, 11.756], [1.452, 8.335, 6.64], [1.031, 9.946, 8.64], [2.613, 7.181, 10.336], [8.306, 1.069, 17.207], [5.306, 8.948, 6.158], [1.195, 6.858, 11.008], [3.546, 5.89, 10.713], [5.923, 6.235, 5.516], [10.247, 4.506, 8.826], [1.723, 9.815, 7.218], [6.281, 4.722, 6.087], [6.855, 5.044, 7.576], [4.933, 3.802, 6.159], [8.547, 2.899, 7.495], [9.44, 5.187, 6.422], [0.447, 2.175, 8.088], [0.943, 2.064, 6.519], [4.836, 10.209, 7.116], [8.767, 2.606, 17.152], [8.411, 1.44, 10.496], [4.127, 5.493, 20.992], [9.57, 7.163, 16.808], [0.637, 6.359, 24.611], [0.632, 8.801, 24.672], [9.386, 2.413, 24.25], [2.383, 6.408, 22.652], [4.132, 6.358, 24.609], [2.384, 1.161, 22.668], [2.383, 7.654, 24.241], [4.158, 9.421, 18.671], [4.911, 3.863, 14.688], [9.383, 9.133, 22.859], [7.345, 3.328, 16.718], [5.886, 2.413, 24.25], [7.885, 7.53, 20.379], [5.685, 1.232, 20.6], [0.422, 7.599, 20.54], [2.242, 6.478, 20.536], [5.88, 6.412, 22.651], [2.184, 2.873, 19.357], [0.636, 4.996, 23.134], [2.384, 3.879, 22.853], [7.634, 8.801, 24.674], [0.634, 3.558, 24.668], [7.928, 8.148, 17.405], [9.384, 7.657, 24.242], [4.282, 2.68, 20.893], [0.494, 5.715, 16.048], [7.378, 10.454, 20.908], [2.252, 10.48, 18.775], [5.565, 8.163, 19.616], [7.504, 9.09, 19.171], [4.134, 10.248, 23.15], [0.814, 0.214, 20.904], [9.386, 6.409, 22.655], [9.394, 6.161, 20.494], [7.635, 10.249, 23.152], [5.885, 3.884, 22.855], [7.635, 1.116, 24.627], [2.384, 2.411, 24.25], [0.634, 10.248, 23.151], [9.388, 3.879, 22.851], [7.637, 4.995, 23.132], [0.637, 1.114, 24.627], [4.132, 8.799, 24.67], [6.026, 1.708, 17.527], [4.135, 1.113, 24.626], [0.678, 8.184, 17.52], [0.64, 5.085, 20.944], [10.283, 5.737, 13.306], [6.9, 2.181, 19.383], [5.885, 9.137, 22.863], [7.638, 3.558, 24.665], [5.884, 1.165, 22.668], [5.883, 7.655, 24.241], [9.413, 9.834, 19.175], [9.627, 4.729, 14.88], [6.179, 10.14, 18.066], [4.134, 4.995, 23.133], [2.383, 9.134, 22.859], [5.662, 5.343, 18.902], [9.385, 1.16, 22.669], [9.438, 2.984, 18.598], [7.632, 6.361, 24.605], [6.078, 1.057, 15.63], [2.614, 1.21, 20.38], [7.666, 5.112, 21.024], [3.835, 8.629, 16.947], [4.133, 3.556, 24.666], [4.027, 3.989, 19.338], [0.831, 9.151, 19.3], [6.074, 6.415, 20.506], [9.772, 7.938, 12.751], [7.796, 9.824, 15.566], [2.338, 7.642, 15.657], [9.197, 1.414, 20.259], [4.131, 10.382, 21.025], [8.228, 5.772, 15.703], [9.651, 8.208, 15.08], [2.777, 8.176, 19.706], [6.469, 2.432, 13.908], [5.236, 5.288, 12.588], [0.961, 4.719, 11.689], [2.685, 4.675, 13.202], [9.614, 5.908, 18.527], [4.727, 3.362, 17.552], [0.797, 4.259, 18.02], [9.374, 0.657, 14.429], [6.022, 0.614, 12.855], [4.452, 1.077, 18.88], [2.847, 0.297, 12.454], [5.891, 5.256, 16.583]]}, "structure_after_r2SCAN": {"cell_angstrom": [10.5, 10.5, 30.0], "elements": "O Si O Si O O Si Si O Si O Si O O O O Si O O O O Si Si O O O Si O O O O O Si O O O O Si O O O O Si O O Si Si Si O O O Si O O Si O O O O O O Si Si O O O O O Si Si Si Si O Hf O O Hf O O O Hf Hf O O O Hf O Hf O Hf O O Hf O O O O Hf O O O O O Hf Hf O O Hf Hf O O Hf Hf O Hf O O Hf O O O O O O O O Hf O Hf O Hf O O O O O O Hf O O O Hf Hf Hf Pr Pr Pr Pr O O O O Pr O Pr O O O Pr O O O O Pr", "tags": "00111000011111000101011110011001010101110110101111110011011000000000001111222222211212111121222212111111212122222222212111122221112212121111211111111111111111111111", "positions_angstrom": [[10.264, 2.8, 5.603], [2.263, 7.018, 7.148], [0.761, 1.949, 12.721], [9.738, 1.473, 13.267], [4.682, 8.754, 13.021], [3.798, 2.827, 8.393], [10.419, 5.594, 7.643], [8.931, 3.667, 6.112], [3.517, 6.931, 6.145], [4.407, 4.907, 13.869], [4.708, 3.518, 10.74], [3.861, 2.385, 9.964], [9.116, 2.815, 10.175], [4.382, 0.89, 10.174], [2.628, 7.058, 8.728], [5.298, 7.05, 7.969], [6.586, 6.3, 8.561], [2.072, 8.291, 13.445], [7.691, 7.498, 8.626], [8.84, 6.434, 10.87], [1.378, 5.684, 6.965], [3.162, 9.023, 12.521], [6.109, 9.442, 12.531], [6.879, 1.363, 10.154], [0.729, 0.057, 11.05], [4.754, 1.205, 6.451], [3.985, 2.627, 6.788], [6.142, 9.329, 10.852], [10.243, 2.83, 16.129], [5.816, 10.239, 8.422], [1.142, 0.468, 6.234], [7.401, 8.792, 13.246], [9.658, 3.0, 8.674], [2.892, 5.117, 18.744], [2.437, 2.69, 6.24], [9.034, 2.88, 13.696], [10.167, 6.987, 8.42], [4.978, 5.122, 10.984], [2.373, 2.262, 10.75], [8.781, 1.007, 11.989], [7.506, 3.908, 5.326], [3.109, 8.496, 10.953], [5.809, 0.139, 9.977], [3.308, 9.922, 7.544], [9.188, 0.475, 9.363], [5.055, 7.336, 6.381], [10.43, 10.027, 9.761], [9.045, 7.308, 9.582], [6.115, 5.682, 9.996], [4.375, 5.997, 15.073], [9.68, 8.692, 10.232], [1.767, 1.066, 11.757], [1.452, 8.335, 6.64], [1.031, 9.946, 8.64], [2.584, 7.102, 10.335], [8.596, 0.716, 17.107], [5.306, 8.948, 6.158], [1.183, 6.711, 11.006], [3.507, 5.778, 10.706], [5.923, 6.235, 5.516], [10.247, 4.506, 8.826], [1.723, 9.815, 7.218], [6.281, 4.722, 6.087], [6.855, 5.044, 7.576], [4.933, 3.802, 6.159], [8.547, 2.899, 7.495], [9.44, 5.187, 6.422], [0.447, 2.175, 8.088], [0.943, 2.064, 6.519], [4.836, 10.209, 7.116], [9.038, 2.258, 17.098], [8.427, 1.377, 10.482], [4.363, 5.137, 20.909], [9.801, 6.84, 16.776], [0.88, 6.008, 24.532], [0.875, 8.45, 24.594], [9.629, 2.062, 24.171], [2.626, 6.057, 22.574], [4.375, 6.007, 24.531], [2.627, 0.81, 22.59], [2.626, 7.303, 24.163], [4.397, 9.087, 18.632], [5.311, 3.742, 14.554], [9.626, 8.782, 22.78], [7.607, 2.96, 16.648], [6.128, 2.062, 24.171], [8.134, 7.158, 20.276], [5.924, 0.912, 20.533], [0.657, 7.242, 20.452], [2.484, 6.126, 20.457], [6.123, 6.061, 22.573], [2.445, 2.528, 19.245], [0.879, 4.644, 23.055], [2.626, 3.528, 22.774], [7.877, 8.45, 24.596], [0.877, 3.206, 24.59], [8.153, 7.807, 17.343], [9.626, 7.306, 24.164], [4.527, 2.357, 20.808], [0.762, 5.417, 15.983], [7.617, 10.102, 20.84], [2.506, 10.142, 18.731], [5.807, 7.828, 19.581], [7.728, 8.742, 19.123], [4.377, 9.896, 23.072], [1.049, -0.127, 20.827], [9.629, 6.058, 22.577], [9.638, 5.798, 20.426], [7.878, 9.898, 23.074], [6.128, 3.532, 22.776], [7.878, 0.764, 24.548], [2.627, 2.06, 24.172], [0.877, 9.896, 23.072], [9.63, 3.528, 22.772], [7.88, 4.644, 23.053], [0.88, 0.763, 24.548], [4.375, 8.448, 24.592], [6.266, 1.36, 17.472], [4.378, 0.762, 24.547], [0.904, 7.89, 17.434], [0.885, 4.724, 20.856], [10.411, 5.394, 13.214], [7.168, 1.81, 19.305], [6.128, 8.786, 22.784], [7.88, 3.207, 24.586], [6.127, 0.814, 22.59], [6.126, 7.304, 24.163], [9.647, 9.48, 19.102], [9.864, 4.427, 14.86], [6.423, 9.795, 18.007], [4.376, 4.644, 23.055], [2.626, 8.782, 22.781], [5.908, 5.012, 18.836], [9.628, 0.809, 22.591], [9.695, 2.623, 18.555], [7.875, 6.009, 24.526], [6.294, 0.663, 15.589], [2.852, 0.891, 20.31], [7.907, 4.757, 20.952], [4.021, 8.361, 16.907], [4.376, 3.205, 24.588], [4.264, 3.659, 19.241], [1.079, 8.813, 19.247], [6.318, 6.068, 20.442], [9.884, 7.631, 12.681], [8.046, 9.482, 15.546], [2.509, 7.371, 15.618], [9.435, 1.012, 20.192], [4.374, 10.057, 20.942], [8.457, 5.426, 15.699], [9.797, 7.835, 15.013], [3.008, 7.834, 19.654], [6.707, 2.101, 13.962], [5.324, 5.359, 12.537], [1.364, 4.53, 11.753], [2.944, 4.508, 13.325], [9.873, 5.556, 18.452], [4.995, 3.03, 17.459], [1.026, 3.927, 17.958], [9.616, 0.289, 14.288], [5.914, 0.527, 12.678], [4.706, 0.758, 18.809], [2.857, 0.162, 12.485], [6.194, 4.934, 16.55]]}, "notes_on_the_results": {"known_limit": "Where our DFT code holds a lanthanide's 4f shell in the core, it uses pslibrary's PAW files with an added f projector. That projector was set by agreement with VASP, so a repeat in VASP isn't wholly independent. "}, "run_times": ["melt and quench of 2 cells with the learned potential PET-MAD, 64 runs (164 atoms): 1,977 to 4,476 s each on 4 vCPUs (AMD EPYC, Intel Xeon).", "r²SCAN relaxation in our DFT code, 128 runs (164 atoms): 141 to 1,120 s each on 16 vCPUs (AMD EPYC, Intel Xeon).", "HSE06 single point in our DFT code, 4 runs (164 atoms): 504 to 854 s each on 16 vCPUs (AMD EPYC, Intel Xeon)."]}